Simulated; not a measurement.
{"formula": "BiAuIn4Se8", "space_group": "R3m", "property": "spin–orbit splittings at the band edges", "method": {"name": "r²SCAN with spin–orbit coupling", "program": "dft", "known_error": "In our tests on 11 semiconductors with no atom heavier than tellurium, r²SCAN's split-off energies were typically 5% under the measured ones (in Carrier and Wei, arXiv:cond-mat/0403409), while its gaps are usually too narrow, and its spin splittings have had only one test against measurement (Sakano et al., arXiv:1205.3005)."}, "notes": ["The bands, and so the gap, were made self-consistent with spin–orbit coupling, with no atom moved.", "Coordinates of k are in the reciprocal axes of the conventional cell.", "The remaining notes are on the crystal's structure and ground state.", "The ground state's two gaps alone don't show whether spin–orbit coupling has inverted the bands.", "Without spin–orbit coupling, the gap in r²SCAN+rVV10 of a compound of Pb, Bi or Po can be far wider than the real one, as it is in PbTe and Bi₂Te₃."], "caution": "Some of these results are doubtful; see the notes after them.", "structure": {"cell": {"a": 8.104, "c": 19.888}, "sites": [["Bi", "3a", 0, 0, 0], ["Au", "3a", 0, 0, 0.3638], ["In", "3a", 0, 0, 0.6175], ["In", "9b", 0.1736, 0.8264, 0.8255], ["Se", "3a", 0, 0, 0.2366], ["Se", "3a", 0, 0, 0.7522], ["Se", "9b", 0.1636, 0.8364, 0.0836], ["Se", "9b", 0.1732, 0.8268, 0.5693]], "relaxed_in": "r²SCAN+rVV10", "starting_structure": "a calculated one from the Alexandria database"}, "values": {"r²SCAN_gap_without_the_coupling_eV": 0.17, "r²SCAN_gap_with_the_coupling_eV": 0.11, "valence_top_at": "near k = (0.18, 0.26, 1.36)", "conduction_bottom_at": "near k = (0.01, 0, 0.25)", "valence_spin_splitting_meV": 51, "conduction_spin_splitting_meV": 5}, "ground_state": {"method": "r²SCAN+rVV10", "program": "dft", "energy_above_hull_meV_per_atom": 46, "magnetic_order": "none"}, "notes_on_the_results": {"notes": ["In so narrow a gap the coupling may have inverted the bands, which this calculation doesn't check.", "Without the coupling, neither edge is a threefold level that lies clear of the other bands, so no split-off energy is given.", "Spins at the valence edge: the band's two branches lie 51 meV apart. The edge is a valley away from the k-points at which time reversal makes them meet, so it has no linear coefficient. Of such points the band comes nearest to the edge at the zone-boundary point k = (0, 0.5, 1), 24 meV lower, near which its branches part by 2αk, with α of 0.20 eV Å roughly along [2 3 −1], 0.12 along [1 0 0], and next to nothing at right angles to both.", "Spins at the conduction edge: the band's two branches lie 4.8 meV apart. The edge lies 0.081 Å⁻¹ from Γ, where time reversal makes them meet, and 83 meV lower than the band there. That is more than the splitting, so the edge has been moved by something else, and no linear coefficient describes it. Close to Γ the band's branches part by 2αk, with α of 0.22 eV Å across [0 0 1] and next to nothing along it, which doesn't count as the edge's."]}, "run_times": {"this_property": ["r²SCAN single point, 2 runs (14 atoms): 11 s (3×3×3 k-mesh) and 24 s (5×5×5 k-mesh) on 4 vCPUs (AMD EPYC).", "r²SCAN single point with band energies, 2 runs (14 atoms, 4×4×4 k-mesh): 13 s (bands at 36 k-points) and 18 s (bands at 61 k-points) on 16 vCPUs (AMD EPYC).", "r²SCAN single point with band energies, 2 runs (14 atoms, 4×4×4 k-mesh): 20 s (bands at 10 k-points) and 32 s (bands at 22 k-points) on 4 vCPUs (AMD EPYC).", "r²SCAN+SOC single point with band energies (14 atoms, 50 k-points, with a search for the band edges over many further k-points): 69 s on 16 vCPUs (AMD EPYC).", "Together these used 32 vCPU-minutes."]}}